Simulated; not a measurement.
{"formula": "Ag2GaAlTe4", "space_group": "I-4", "property": "point defect", "of": {"defect": "Te vacancy"}, "method": {"name": "DD-RSH-CAM supercell at one k-point, with the atoms held where r²SCAN+rVV10 left them after a search in PBEsol, and corrected for its size", "program": "VASP 6.6.1, with our DFT code for the band gap and the permittivities, and pydefect 0.10.1 for the correction", "known_error": "Seven anion vacancies' levels were 0.2 eV from measured ones on average."}, "notes": ["Charges from +2 to −4 were calculated, in a supercell of 48 atoms whose images lie 11.7 Å apart. There, at one mean-value k-point, away from Γ, VASP relaxed 19 defect structures with PBEsol, and then, with r²SCAN+rVV10, the best at each charge that the defect held. A relaxation stops, often at its first step in the second functional, once it is predicted to gain under 4 meV more in the first or 8 meV in the second, and that gain is counted. One that runs out of steps may have up to 50 meV left. The size correction (after Kumagai and Oba) uses a static permittivity of 10.6 to 10.8 by axis.", "VASP then ran DD-RSH-CAM on seven of the defect's structures and on the perfect cell, with the atoms held. Those are the states that were stable in r²SCAN or might become so, and the hybrid hasn't tested any other charge. The valence-band top is the perfect cell's highest level, moved by r²SCAN's step from its k-point to the true top, and the gap of 2.0 eV is DD-RSH-CAM's by our DFT code. These values leave out spin–orbit coupling, which narrows the ground state's gap by 0.17 eV. DD-RSH-CAM's share of exact exchange falls from 100% at short range to 12% at long range, which is the inverse of the crystal's electronic permittivity, and is half way between at 0.4 Å.", "Only the nearest neighbours are listed, so longer bonds may be left out.", "The remaining notes are on the crystal's structure and ground state.", "r²SCAN+rVV10 puts Cu's and Ag's filled d levels too high, so such a compound's gap is typically 0.6 to 1.1 eV too narrow, and can close.", "With spin–orbit coupling a gap in r²SCAN+rVV10 is usually too narrow, so it needn't be nearer the real one than the gap without."], "structure": {"cell": {"a": 6.339, "c": 12.021}, "sites": [["Ag", "2a", 0, 0, 0], ["Ag", "2c", 0, 0.5, 0.25], ["Ga", "2b", 0, 0, 0.5], ["Al", "2d", 0, 0.5, 0.75], ["Te", "8g", 0.2305, 0.25, 0.6254]], "relaxed_in": "r²SCAN+rVV10", "starting_structure": "a calculated one from the Open Quantum Materials Database"}, "values": {"host_band_gap_eV": 1.97, "stable_charges": [2, 0, -1, -2], "transition_levels": [{"charges": "+2/0", "above_valence_band_eV": 0.49, "below_conduction_band_eV": 1.48}, {"charges": "0/-1", "above_valence_band_eV": 1.01, "below_conduction_band_eV": 0.96}, {"charges": "-1/-2", "above_valence_band_eV": 1.32, "below_conduction_band_eV": 0.65}]}, "ground_state": {"method": "r²SCAN+rVV10", "program": "our DFT code", "energy_above_hull_meV_per_atom": 1, "magnetic_order": "none"}, "notes_on_the_results": {"notes": ["As the Fermi level rises through the gap, the defect's charge goes from +2 to 0, then −1, then −2. (+2/0) lies 0.49 eV above the valence-band top and 1.48 eV below the conduction-band bottom. It takes more than one electron at once (negative U), and there the charge +1 lies 0.67 eV higher. (0/−1) lies 1.01 eV above the valence-band top and 0.96 eV below the conduction-band bottom. (−1/−2) lies 1.32 eV above the valence-band top and 0.65 eV below the conduction-band bottom.", "Counting from the valence-band top, the study from r²SCAN+rVV10's energies, in HSE06's gap of 1.6 eV, has (+2/0) at 0.29 eV; (0/−1) at 0.56 eV; (−1/−2) at 1.13 eV. That puts (+2/0) 1.36 eV, (0/−1) 1.09 eV and (−1/−2) 0.51 eV below HSE06's conduction-band bottom.", "At a charge of +2, its nearest Al (at first 2.62 Å away) moves about 0.8 Å outwards, its nearest Ga (at first 2.63 Å away) moves about 0.75 Å outwards, and its 2 nearest Ag (at first 2.77 Å away) move about 0.65 Å outwards. At a charge of 0, its nearest Al (at first 2.62 Å away) moves about 0.4 Å inwards, its nearest Ga (at first 2.63 Å away) moves about 0.7 Å inwards, and its 2 nearest Ag (at first 2.77 Å away) move about 0.6 Å outwards. At a charge of −1, with one unpaired electron and 45% of the atoms' spin on one Ga, one Te and one Al, one Ag atom nearby moves 1.5 Å towards the site, and then has 1 Ag at 2.71 Å, 1 Ga at 2.77 Å, 1 Al at 2.80 Å and 1 Te at 2.97 Å, while one other Ag atom moves 1.5 Å towards the site. At a charge of −2, one Ag atom nearby moves 1.5 Å towards the site, and then has 1 Al at 2.65 Å, 1 Ag at 2.72 Å, 2 Te at 2.96 to 3.11 Å and 1 Ga at 3.02 Å, while one other Ag atom moves 1.5 Å towards the site."]}, "run_times": {"this_property": ["Our DFT code, r²SCAN DFPT permittivity and Born charges with their ground state (8 atoms, 5×5×5 k-mesh, 7×7×7 k-mesh for the density and further k-points of its own for the field's response): 50 s on 16 vCPUs (AMD EPYC).", "Our DFT code, RPA@r²SCAN dielectric matrix at one q-point with its ground state (8 atoms, 4 k-points, 1,008 empty bands, 150 eV screening cutoff): 24 s on 16 vCPUs (AMD EPYC).", "Our DFT code, DD-RSH-CAM single point (8 atoms, 75 k-points): 62 s on 16 vCPUs (AMD EPYC).", "Our DFT code, DD-RSH-CAM's screened stand-in single point with band energies (8 atoms, 75 k-points, bands at 4 k-points): 2.0 min on 16 vCPUs (AMD EPYC).", "Our DFT code, r²SCAN single point, 2 runs (8 atoms): 11 s (36 k-points) and 14 s (144 k-points) on 4 vCPUs.", "Our DFT code, r²SCAN single point with band energies, 3 runs (8 atoms): from 9 s (75 k-points, bands at 4 k-points) to 19 s (36 k-points, bands at 62 k-points) on 4 vCPUs (AMD EPYC), summing to 39 s.", "Our DFT code, HSE06 single point with band energies (8 atoms, 75 k-points, bands at 4 k-points): 2.1 min on 16 vCPUs (AMD EPYC).", "Our DFT code, r²SCAN DFPT Γ-point phonons, permittivity and Born charges with their ground state (8 atoms, 5×5×5 k-mesh, 7×7×7 k-mesh for the density and further k-points of its own for the field's response): 86 s on 16 vCPUs (AMD EPYC).", "pydefect, finite-size charge corrections, 28 runs: 2 to 3 s each on 4 vCPUs, summing to 57 s.", "Its runs, timed or not, include those on the perfect crystal, and the semilocal search for the defect's structures."]}}